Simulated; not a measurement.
{"title": "Selective deposition: binding and first reactions of MoO₂Cl₂ [dichlorodioxomolybdenum] on aminated monoclinic HfO₂(001), with 3.8 bridging NH₂ and 3.8 bridging OH per nm²", "notation": "A star marks what is bound to the surface.", "series": [{"series": "Selective deposition: MoO₂Cl₂ [dichlorodioxomolybdenum] on each surface", "what_changes": "the surface"}, {"series": "Selective deposition: each precursor on aminated monoclinic HfO₂(001), with 3.8 bridging NH₂ and 3.8 bridging OH per nm²", "what_changes": "the precursor"}], "method": {"slab": "The slab was cut from the bulk crystal, with 4 trilayers, of which the lowest is held. NH₃ was split on it, at places that were sought with the learned potential PET-MAD and ranked in r²SCAN+rVV10. Its back has the same ending, which is held too. For this record DFT relaxed all but the 40 held atoms of the slab's 128 (Hf₃₂N₈H₂₄O₆₄), in a periodic cell of 10.18 by 10.37 Å at 90° (1.06 nm²) that is 30 Å high.", "dft": "Plane-wave PAW DFT, with a cutoff of 540 eV (around which the plane waves fade out), the Γ point alone, Gaussian smearing of 0.01 eV and a dipole correction. Each gas is one molecule in a box, at the same cutoff. Structures were converged on r²SCAN+rVV10's own forces, to 0.03 eV/Å unless a doubt says otherwise, by our optimiser, in which a learned potential only chooses the next point. Each energy is then a single point with a search for lower electronic states, magnetic ones included. The values in HSE06-D3(BJ), optB88-vdW, rev-vdW-DF2 and ωB97M-V are such single points on r²SCAN+rVV10's structures, and not those methods' own minima or saddles. ωB97M-V was run only where r²SCAN+rVV10 gives the slab a gap of over 1.2 eV in all the states concerned.", "search_for_poses": "Poses of the whole molecule were proposed by the learned potential PET-MAD-S 1.6.0 and another learned potential, from 208 starts and by brief heating. DFT relaxed 6 of the lowest. The bound state is the lowest that stayed whole, of those and of the reactions' own starts, and a lower one may exist.", "search_for_reactions": "The sorts of reaction were chosen by rule, from the molecule's groups and the face's sites. Each was searched with the potential PET-MAD (PET-MAD-S 1.6, learned from r²SCAN without spin), with D3(BJ) added, from many docked starts at a few sites of each kind and from the lowest poses, by climbing from half-made bonds and by driving them. A second search with a learned potential proposed further paths. DFT followed the likeliest paths of the likeliest sorts, going by their tops and by how firmly their products are held. A product is its own path's, and a lower one may lie at another site. A saddle has a negative curvature in DFT, and was followed down on both sides. No barrier was searched for between the gas, the bound state and a path's own start. A lower path, or another reaction altogether, may exist.", "warnings": "The optimiser's points go through the program's interface for dynamics, which can warn of a trajectory's energy whenever the search jumps to an unrelated structure. A real change of electronic state at a given structure shows against its single point, and is then listed as a doubt.", "states": "All of these are r²SCAN+rVV10's, unless a key names another method. An atom's number is its place in the cell, and a bonded neighbour is any atom within about 1.3 times the sum of the covalent radii, which at a saddle can be a mere contact. Energies count from the surface before the step, with any arriving gas far away. An imaginary wavenumber is from DFT's curvature along a direction that the optimiser's model gave, so its size is a lower limit. A slab's gap and edges are those of the whole thin slab at its k-points, surface states and underside included, so they aren't the material's own. Where a molecule has no bound empty level, its LUMO is a state of its box. The dipole is the whole cell's, and is positive where its positive end is on top. Lists of vibrations hold the other atoms still, and so can give a smaller imaginary one. Positions are those of the molecule and the atoms that hold it, with the vacuum along +z."}, "known_errors": ["This method's transition states missed our check against measurements: r²SCAN+rVV10 put 18 of 19, mostly of small molecules on silicon and metals, lower against the gas than experiments do, and was off by 0.38 eV on average (76% of their mean size, or 3.7 decades in a rate at 250 °C), and rev-vdW-DF2 by 0.30 eV (59%). A second check judged r²SCAN+rVV10's mean errors by pass marks that we fixed beforehand. Its measurements are mostly of small molecules, and its desorptions mostly of weakly bound ones, near 200 K. The 55 free-energy barriers to desorption from metals were 22% off, mostly too high, which passes, but is no better than guessing one value for all (rev-vdW-DF2 was 30% off, mostly too low, and misses). Without Au and Ag r²SCAN+rVV10's error is 32%, which would miss. The 31 on bare oxides and graphite were 18% off, which passes (rev-vdW-DF2 was 29% off, and misses). The 20 prefactors of desorption were 1.5 decades off, mostly too high, which only just passes, but is no better than guessing one value for all. The 16 free-energy barriers to a first reaction on metals were 26% off, mostly too low, which misses (rev-vdW-DF2 was 26% off, mostly too low, and misses). The 14 free-energy barriers to a layer's decomposition on metals were 51% off, mostly too high, which misses, and is no better than guessing one value for all (rev-vdW-DF2 was 50% off, and misses). The worst was four times too high, in a perfect layer that left its fragments no free site, and 3 more layers gave no value. The 10 chances that a precursor reacts at a collision were 4.2 decades off, too high in 8, which misses, and is no better than guessing one value for all (rev-vdW-DF2 was 4.0 decades off, too high in 8, and misses). About half of those references are our estimates from the dose that saturates a face, whereas the calculation is for its best site. The 12 chances that H₂ or CH₄ reacts at a collision with a metal were 1.6 decades off, too high in 12, which passes (rev-vdW-DF2 was 1.0 decades off, too high in 10, and passes). The 43 full layers' densities were 27% off, which misses. On metals the outcome was right for 42 of 43 molecules that react on heating, and 18 of 27 that leave whole, which misses. Another 5 of its slowest cases hadn't ended. No rate was checked for a precursor of Mo, Ru or Hf, on a native oxide, or for any precursor on a layer.", "In r²SCAN+rVV10, 39 bound states moved by 0.02 eV on average (1% of the binding), and by 0.2 eV at most. The tops of 34 fastest reactions moved by 0.11 eV (11% of the barrier): four were lower by 0.1 to 0.5 eV, and three were higher, the worst by 0.8 and 1.2 eV. Once a slower reaction's top fell by 0.5 eV, which made it the fastest. Both searches share their potentials and their rules for sites, so they can miss the same path.", "Outside the rates, energies are electronic ones, extrapolated to no smearing, with no zero-point, thermal or entropy terms and no spin–orbit coupling. They hold for this slab and coverage, and the slab's size wasn't varied for this case.", "The face is one ideal slab, without steps, defects or impurities other than any that its description names, and it carries one such molecule in each cell.", "These are calculated steps on ideal slabs, and no forecast of whether or where a film grows, even where the methods agree. A rule that we built on such steps called 22 of 50 published cases of selective deposition rightly (44%), where always saying “no selectivity” gets 25.", "The nitrided HfO₂ slab isn't in its lowest form. The values here count from the slab as it was prepared, unless they say otherwise. We didn't test whether a state has taken a lower form."], "doubts": ["Some of these results are doubtful; see the notes after them."], "binding": {"value": {"quantity": "adsorption energy, which is negative where it binds. With its sign turned it's the barrier to desorption, if none lies in the way of adsorption", "eV": {"r²SCAN+rVV10": -1.92, "HSE06-D3(BJ)": -2.14, "optB88-vdW": -1.68, "rev-vdW-DF2": -1.52, "ωB97M-V": -2.01}, "agreement": "The slab's 5 methods with dispersion agree on the sign, and span 0.62 eV, or 32% of r²SCAN+rVV10's value."}, "relaxed_poses_above_the_lowest_in_r²SCAN+rVV10_eV": "0.00, 0.04, 0.17, 0.18, 0.20, 0.28. These are the relaxations' own energies, before any search for a lower magnetic state.", "held_by": "1 bond between its Mo and the face's O, 1 bond between its Cl and the face's Hf, 1 hydrogen bond between its Cl and the face's H and 2 hydrogen bonds between its O and the face's H", "shortest_distances_Å": {"its Mo to the face's O": 1.98, "its Cl to the face's Hf": 2.71, "its Cl to the face's H": 2.44}, "its_most_stretched_bond": "Mo–Cl, by 17%", "states": {"the surface alone": {"bonded_neighbours_Å": {"Hf103": "O113 1.98, O90 2.05, O93 2.06, O105 2.14, O85 2.20, N118 2.20", "O113": "Hf103 1.98, Hf100 2.02"}, "bader_charges_e": {"Hf103": 2.65, "O113": -1.29}, "gap_eV": {"r²SCAN+rVV10": 4.27, "HSE06-D3(BJ)": 5.37}, "band_edges_from_the_vacuum_eV": {"r²SCAN+rVV10": {"highest_filled": -6.02, "lowest_empty": -1.75}, "HSE06-D3(BJ)": {"highest_filled": -6.7, "lowest_empty": -1.33}}, "dipole_e_Å": -0.01}, "the free molecule": {"bonded_neighbours_Å": {"Mo129": "O131 1.68, O130 1.68, Cl133 2.25, Cl132 2.25", "Cl133": "Mo129 2.25"}, "bader_charges_e": {"Mo129": 2.46, "Cl133": -0.48}, "homo_lumo_gap_eV": {"r²SCAN+rVV10": 4.18, "HSE06-D3(BJ)": 5.28}}, "the bound molecule": {"bonded_neighbours_Å": {"Hf103": "O93 2.06, O90 2.09, O105 2.09, O113 2.10, O85 2.24, N118 2.21, Cl133 2.71", "O113": "Mo129 1.98, Hf103 2.10, Hf100 2.12", "Mo129": "O131 1.68, O130 1.71, O113 1.98, Cl132 2.29, Cl133 2.63", "Cl133": "Mo129 2.63, Hf103 2.71"}, "bader_charges_e": {"Hf103": 2.69, "O113": -1.27, "Mo129": 2.58, "Cl133": -0.68, "sum over the atoms from the gas": -0.25}, "gap_eV": {"r²SCAN+rVV10": 2.87, "HSE06-D3(BJ)": 3.94}, "dipole_e_Å": -0.72}}, "vibrations": {"method": "r²SCAN+rVV10, harmonic, with imaginary wavenumbers written as negative", "moving_atoms": "H2Cl2MoO3", "zero_point_energy_less_the_reactants_eV": 0.04, "wavenumbers_per_cm": [3377, 3374, 1171, 1162, 997, 945, 770, 752, 659, 536, 422, 384, 363, 272, 229, 211, 202, 174, 141, 126, 111, 87, 62, 55]}, "positions_Å": "O85 2.69 6.46 14.70; O90 3.23 3.96 14.93; O93 4.96 7.01 15.72; Hf100 1.60 8.00 15.93; Hf103 3.81 5.40 16.32; O105 5.65 4.43 16.58; O113 2.18 6.39 17.18; N118 2.95 3.78 17.54; Mo129 1.99 6.93 19.08; O130 0.47 7.62 18.74; O131 1.65 5.45 19.82; Cl132 2.74 8.27 20.78; Cl133 4.53 6.33 18.77"}, "notes_on_the_binding": ["HSE06-D3(BJ)'s values are less sure, since the program warned of the bound molecule (dispersion reference change)."], "reactions": [{"sort": "exchange of its Cl with the face's N–H", "equation": "N–H* + MoO₂Cl₂ → N–MoO₂Cl* + HCl", "reacting_bonds": {"where_the_path's_search_began": "at an NH₂ bonded to two Hf, with that group's own hydrogen", "bonds_to_form": ["H128–Cl132", "Mo129–N119"], "bonds_to_break": ["N119–H128"], "bonds_free_to_break_or_stay": ["Mo129–Cl132"]}, "outcome": "One saddle was found on the path.", "doubts": ["Some of these results are doubtful; see the notes after them."], "values": [{"quantity": "barrier, from the bound molecule to the highest saddle", "eV": {"r²SCAN+rVV10": 1.07, "HSE06-D3(BJ)": 1.24, "optB88-vdW": 1.11, "rev-vdW-DF2": 1.09, "ωB97M-V": 1.15}, "agreement": "The slab's 5 methods with dispersion span 0.17 eV, or 16% of r²SCAN+rVV10's value."}, {"quantity": "energy of the highest saddle, from the reactants apart", "eV": {"r²SCAN+rVV10": -0.85, "HSE06-D3(BJ)": -0.9, "optB88-vdW": -0.57, "rev-vdW-DF2": -0.43, "ωB97M-V": -0.86}, "agreement": "The slab's 5 methods with dispersion agree on the sign, and span 0.47 eV, or 55% of r²SCAN+rVV10's value."}, {"quantity": "reaction energy with all the products on the surface, from the reactants apart", "eV": {"r²SCAN+rVV10": -1.27, "HSE06-D3(BJ)": -1.31, "optB88-vdW": -1.01, "rev-vdW-DF2": -0.86, "ωB97M-V": -1.25}, "agreement": "The slab's 5 methods with dispersion agree on the sign, and span 0.45 eV, or 35% of r²SCAN+rVV10's value."}, {"quantity": "reaction energy with the by-product in the gas, from the reactants apart", "eV": {"r²SCAN+rVV10": -0.62, "HSE06-D3(BJ)": -0.72, "optB88-vdW": -0.42, "rev-vdW-DF2": -0.32, "ωB97M-V": -0.71}, "agreement": "The slab's 5 methods with dispersion agree on the sign, and span 0.40 eV, or 65% of r²SCAN+rVV10's value."}, {"quantity": "desorption energy of the by-product, which includes the surface's relaxation afterwards, with no barrier searched for", "eV": {"r²SCAN+rVV10": 0.65, "HSE06-D3(BJ)": 0.6, "optB88-vdW": 0.59, "rev-vdW-DF2": 0.54, "ωB97M-V": 0.54}, "agreement": "The slab's 5 methods with dispersion agree on the sign, and span 0.11 eV, or 17% of r²SCAN+rVV10's value."}], "states": [{"state": "the path's start", "is": "a minimum", "energy_eV": -1.81, "lengths_Å": {"H128–Cl132": 2.44, "Mo129–N119": 2.18, "N119–H128": 1.02, "Mo129–Cl132": 3.67}, "bonded_neighbours_Å": {"N119": "H123 1.02, H128 1.02, Mo129 2.18, Hf102 2.31", "H128": "N119 1.02", "Mo129": "O131 1.67, O130 1.77, O116 1.99, O107 2.52, N119 2.18, Cl133 2.33", "Cl132": "Hf102 2.59"}, "bader_charges_e": {"N119": -1.35, "H128": 0.41, "Mo129": 2.64, "Cl132": -0.72, "sum over the atoms from the gas": -0.35}, "gap_eV": {"r²SCAN+rVV10": 2.36, "HSE06-D3(BJ)": 3.36}, "dipole_e_Å": -0.78, "other_bonds_since_the_reactants": "Hf101–O130, Hf102–Cl132, O107–Mo129 and O116–Mo129 formed, and Hf100–N119 parted"}, {"state": "the saddle", "is": "a saddle", "energy_eV": -0.85, "lengths_Å": {"H128–Cl132": 1.38, "Mo129–N119": 2.11, "N119–H128": 1.7, "Mo129–Cl132": 3.66}, "angles_deg": {"N119–H128–Cl132": 160, "Mo129–Cl132–H128": 36, "H128–N119–Mo129": 88, "Cl132–Mo129–N119": 56}, "imaginary_wavenumber_per_cm": 173, "bonded_neighbours_Å": {"N119": "H123 1.02, Mo129 2.11, Hf102 2.18, Hf100 2.47", "H128": "Cl132 1.38", "Mo129": "O131 1.67, O130 1.78, O116 1.98, O107 2.42, N119 2.11, Cl133 2.36", "Cl132": "H128 1.38, Hf102 3.00"}, "bader_charges_e": {"N119": -1.48, "H128": 0.36, "Mo129": 2.65, "Cl132": -0.45}, "gap_eV": {"r²SCAN+rVV10": 2.62, "HSE06-D3(BJ)": 3.68}, "dipole_e_Å": -0.69, "other_bonds_since_the_reactants": "Hf101–O130, Hf102–Cl132, O107–Mo129 and O116–Mo129 formed"}, {"state": "the path's end", "is": "a minimum", "energy_eV": -1.27, "lengths_Å": {"H128–Cl132": 1.34, "Mo129–N119": 2.05, "N119–H128": 3.1, "Mo129–Cl132": 3.73}, "bonded_neighbours_Å": {"N119": "H123 1.02, Mo129 2.05, Hf102 2.18, Hf100 2.30", "H128": "Cl132 1.34", "Mo129": "O131 1.71, O130 1.78, O116 1.98, O107 2.40, N119 2.05, Cl133 2.35", "Cl132": "H128 1.34, Hf102 3.10"}, "bader_charges_e": {"N119": -1.45, "H128": 0.42, "Mo129": 2.65, "Cl132": -0.44}, "gap_eV": {"r²SCAN+rVV10": 2.54, "HSE06-D3(BJ)": 3.58}, "dipole_e_Å": -0.56, "other_bonds_since_the_reactants": "Hf101–O130, Hf102–Cl132, O107–Mo129 and O116–Mo129 formed"}, {"state": "the surface after the step", "is": "a minimum", "lengths_Å": {"Mo129–N119": 2.06}, "bonded_neighbours_Å": {"N119": "H123 1.02, Mo129 2.06, Hf102 2.16, Hf100 2.31", "Mo129": "O131 1.68, O130 1.79, O116 2.00, O107 2.44, N119 2.06, Cl133 2.36"}, "bader_charges_e": {"N119": -1.46, "Mo129": 2.64}, "gap_eV": {"r²SCAN+rVV10": 2.7, "HSE06-D3(BJ)": 3.74}, "band_edges_from_the_vacuum_eV": {"r²SCAN+rVV10": {"highest_filled": -7.07, "lowest_empty": -4.38}, "HSE06-D3(BJ)": {"highest_filled": -7.76, "lowest_empty": -4.02}}, "dipole_e_Å": -0.64, "other_bonds_since_the_reactants": "Hf101–O130, O107–Mo129 and O116–Mo129 formed"}, {"state": "the leaving gas", "is": "a molecule of HCl", "lengths_Å": {"H128–Cl132": 1.28}, "bonded_neighbours_Å": {"H128": "Cl132 1.28", "Cl132": "H128 1.28"}, "bader_charges_e": {"H128": 0.29, "Cl132": -0.29}, "homo_lumo_gap_eV": {"r²SCAN+rVV10": 7.77, "HSE06-D3(BJ)": 8.29}}], "vibrations_at_its_top": {"method": "r²SCAN+rVV10, harmonic, with imaginary wavenumbers written as negative", "moving_atoms": "H3Cl2MoNO4", "zero_point_energy_less_the_reactants_eV": -0.1, "wavenumbers_per_cm": [3632, 3479, 1804, 1024, 953, 898, 849, 813, 723, 696, 646, 621, 574, 564, 500, 460, 433, 394, 353, 322, 301, 270, 251, 224, 213, 167, 155, 126, 119, 108, 70, 62, -151]}, "positions_Å": {"the saddle": "Hf100 1.72 7.88 15.94; Hf101 -1.44 10.66 16.37; Hf102 3.77 10.56 16.27; O107 0.53 9.62 16.32; O116 2.16 11.57 17.22; N119 2.82 9.22 17.70; H123 3.07 8.38 18.21; H128 3.89 10.11 18.67; Mo129 1.24 10.37 18.51; O130 -0.36 11.10 18.22; O131 1.78 10.96 19.98; Cl132 4.79 11.08 19.04; Cl133 0.48 8.25 19.19", "the surface after the step": "Hf100 1.72 7.87 15.93; Hf101 -1.42 10.67 16.40; Hf102 3.75 10.52 16.21; O107 0.54 9.63 16.29; O116 2.24 11.59 17.19; N119 2.76 9.15 17.55; H123 3.22 8.52 18.19; Mo129 1.36 10.34 18.48; O130 -0.25 11.10 18.22; O131 2.01 10.92 19.91; Cl133 0.51 8.27 19.26"}, "notes_on_the_results": {"doubts": ["At the path's start Mo129–Cl132 parted already. No saddle was located for that, and one may lie higher."]}}, {"sort": "scission of its Mo–Cl bond", "equation": "MoO₂Cl₂ → MoO₂Cl* + Cl*", "outcome": "All the structures that it had calculated, on any proposed path, were then linked to their near neighbours. The top that is given is the highest structure on the lowest such chain from the whole molecule to a product of this sort, perhaps at another site. That product is the one given on the surface. Any doubts or notes on a saddle or a path are the first search's.", "doubts": ["Its top is the highest structure on the lowest way through all that DFT's search calculated, and may be no true saddle."], "values": [{"quantity": "barrier, from the bound molecule to the approximate top", "eV": {"r²SCAN+rVV10": 0.44, "HSE06-D3(BJ)": 0.62, "optB88-vdW": 0.47, "rev-vdW-DF2": 0.48, "ωB97M-V": 0.45}, "agreement": "The slab's 5 methods with dispersion span 0.18 eV, or 41% of r²SCAN+rVV10's value."}, {"quantity": "energy of the approximate top, from the reactants apart", "eV": {"r²SCAN+rVV10": -1.48, "HSE06-D3(BJ)": -1.52, "optB88-vdW": -1.22, "rev-vdW-DF2": -1.04, "ωB97M-V": -1.56}, "agreement": "The slab's 5 methods with dispersion agree on the sign, and span 0.52 eV, or 35% of r²SCAN+rVV10's value."}, {"quantity": "reaction energy with all the products on the surface, from the reactants apart", "eV": {"r²SCAN+rVV10": -1.81, "HSE06-D3(BJ)": -1.91, "optB88-vdW": -1.53, "rev-vdW-DF2": -1.34, "ωB97M-V": -1.94}, "agreement": "The slab's 5 methods with dispersion agree on the sign, and span 0.60 eV, or 33% of r²SCAN+rVV10's value."}], "notes": ["Where two minima follow each other on the path, the saddle between them wasn't located. They can differ in conformation or in bonding.", "HSE06-D3(BJ)'s values are less sure, since the program warned of the path's start, the path's end and the approximate top (dispersion reference change)."], "states": [{"state": "the approximate top", "lengths_Å": {"Mo129–N119": 2.31, "Cl132–Hf102": 2.59, "Mo129–Cl132": 2.99, "N119–Hf102": 2.48}, "bonded_neighbours_Å": {"Hf102": "O94 2.00, O91 2.09, O106 2.09, O116 2.10, O86 2.26, N119 2.48, Cl132 2.59", "N119": "H123 1.02, H128 1.02, Mo129 2.31, Hf102 2.48, Hf100 2.61", "Mo129": "O131 1.68, O130 1.74, O116 1.97, Cl133 2.31, Cl132 2.99, N119 2.31", "Cl132": "Hf102 2.59, Mo129 2.99"}, "bader_charges_e": {"Hf102": 2.69, "N119": -1.33, "Mo129": 2.6, "Cl132": -0.69}, "gap_eV": {"r²SCAN+rVV10": 2.57, "HSE06-D3(BJ)": 3.6}, "dipole_e_Å": -0.72}, {"state": "the products together on the surface", "bonded_neighbours_Å": {"Hf102": "O94 2.03, O106 2.09, O116 2.11, O91 2.13, O86 2.32, N119 2.31, Cl132 2.59", "N119": "H128 1.02, H123 1.02, Mo129 2.18, Hf102 2.31", "Mo129": "O131 1.67, O130 1.77, O116 1.99, O107 2.53, N119 2.18, Cl133 2.33", "Cl132": "Hf102 2.59"}, "bader_charges_e": {"Hf102": 2.69, "N119": -1.35, "Mo129": 2.64, "Cl132": -0.72}, "gap_eV": {"r²SCAN+rVV10": 2.37, "HSE06-D3(BJ)": 3.36}, "dipole_e_Å": -0.78}]}, {"sort": "exchange of its Cl with the face's O–H", "equation": "O–H* + MoO₂Cl₂ → O–MoO₂Cl* + HCl", "reacting_bonds": {"where_the_path's_search_began": "at an O atom bonded to two Hf, with the proton of a neighbour, an OH bonded to two Hf", "bonds_to_form": ["H109–Cl133", "Mo129–O115"], "bonds_to_break": ["O105–H109"], "bonds_free_to_break_or_stay": ["Mo129–Cl133"]}, "outcome": "One saddle was found on the path. After that the atoms had to be dragged into the product's bonding, and fell out of it when they were let go, so the path's end is no minimum. The path's end lies 0.05 eV above the saddle, so the whole step needs more than its barrier. Another proposed path has a saddle 0.55 eV lower in r²SCAN+rVV10, but was passed over, as its product was poorer or its other stages higher or not found.", "doubts": ["Some of these results are doubtful; see the notes after them."], "values": [{"quantity": "barrier, from the bound molecule to the highest saddle", "eV": {"r²SCAN+rVV10": 1.2, "HSE06-D3(BJ)": 1.34, "optB88-vdW": 0.99, "rev-vdW-DF2": 0.99}, "agreement": "The slab's 4 methods with dispersion span 0.35 eV, or 29% of r²SCAN+rVV10's value."}, {"quantity": "energy of the highest saddle, from the reactants apart", "eV": {"r²SCAN+rVV10": -0.72, "HSE06-D3(BJ)": -0.8, "optB88-vdW": -0.7, "rev-vdW-DF2": -0.53}, "agreement": "The slab's 4 methods with dispersion agree on the sign, and span 0.27 eV, or 38% of r²SCAN+rVV10's value."}, {"quantity": "reaction energy with the by-product in the gas, from the reactants apart", "eV": {"r²SCAN+rVV10": -0.73, "HSE06-D3(BJ)": -0.88, "optB88-vdW": -0.69, "rev-vdW-DF2": -0.54}, "agreement": "The slab's 4 methods with dispersion agree on the sign, and span 0.34 eV, or 47% of r²SCAN+rVV10's value."}], "notes": ["Where two minima follow each other on the path, the saddle between them wasn't located. They can differ in conformation or in bonding."], "states": [{"state": "the saddle", "is": "a saddle", "energy_eV": -0.72, "lengths_Å": {"H109–Cl133": 4.25, "Mo129–O115": 3.86, "O105–H109": 1.0, "Mo129–Cl133": 2.25}, "angles_deg": {"O105–H109–Cl133": 120, "Mo129–Cl133–H109": 85, "Cl133–Mo129–O115": 76}, "imaginary_wavenumber_per_cm": 15, "bonded_neighbours_Å": {"O105": "H109 1.00, Hf103 2.14, Hf97 2.16", "H109": "O105 1.00", "O115": "Hf104 1.99, Hf98 2.01", "Mo129": "O130 1.67, O131 1.70, Cl132 2.24, Cl133 2.25", "Cl133": "Mo129 2.25"}, "bader_charges_e": {"O105": -1.35, "H109": 0.62, "O115": -1.28, "Mo129": 2.47, "Cl133": -0.47}, "gap_eV": {"r²SCAN+rVV10": 1.02, "HSE06-D3(BJ)": 1.87}, "dipole_e_Å": 0.23, "other_bonds_since_the_reactants": "Hf104–O131 formed"}, {"state": "the surface after the step", "is": "a minimum", "lengths_Å": {"Mo129–O115": 2.22}, "bonded_neighbours_Å": {"O105": "Hf97 2.00, Hf103 2.20, Mo129 2.29", "O115": "Hf104 2.01, Hf98 2.08, Mo129 2.22", "Mo129": "O131 1.69, O130 1.69, O115 2.22, O105 2.29, N120 2.10, Cl132 2.40"}, "bader_charges_e": {"O105": -1.35, "O115": -1.31, "Mo129": 2.64}, "gap_eV": {"r²SCAN+rVV10": 2.89, "HSE06-D3(BJ)": 4.01}, "band_edges_from_the_vacuum_eV": {"r²SCAN+rVV10": {"highest_filled": -6.93, "lowest_empty": -4.04}, "HSE06-D3(BJ)": {"highest_filled": -7.62, "lowest_empty": -3.61}}, "dipole_e_Å": -0.6, "other_bonds_since_the_reactants": "Hf103–Cl132, O105–Mo129 and N120–Mo129 formed, and Hf97–N120 parted"}], "notes_on_the_results": {"doubts": ["Another proposed path, which might be lower, came to nothing in DFT. The path has a hump, at which no saddle was found.", "At the saddle none of the step's own bonds is clearly forming or breaking: each is either well beyond a bond's length or little changed by the unstable mode, in which Cl132 moves most. So it's either a very loose saddle or that of another motion on the way, such as a group's turning. Values that rest on it are this path's, and a better path may lie lower."]}}, {"sort": "addition of the face's O–H to its oxo ligand", "equation": "MoO₂Cl₂ → MoO₂Cl(H)* + Cl*, with what it took from the face in brackets, in which further bonds part too", "reacting_bonds": {"where_the_path's_search_began": "at an OH bonded to two Hf, with that group's own hydrogen", "bonds_to_form": ["H110–O130", "Mo129–O107"], "bonds_to_break": ["O107–H110"]}, "outcome": "One saddle was found on the path. Another proposed path has a saddle 0.32 eV lower in r²SCAN+rVV10, but was passed over, as its product was poorer or its other stages higher or not found.", "doubts": ["Some of these results are doubtful; see the notes after them."], "values": [{"quantity": "barrier, from the bound molecule to the highest saddle", "eV": {"r²SCAN+rVV10": 1.23, "HSE06-D3(BJ)": 1.46, "optB88-vdW": 1.09, "rev-vdW-DF2": 1.12, "ωB97M-V": 1.33}, "agreement": "The slab's 5 methods with dispersion span 0.37 eV, or 30% of r²SCAN+rVV10's value."}, {"quantity": "energy of the highest saddle, from the reactants apart", "eV": {"r²SCAN+rVV10": -0.69, "HSE06-D3(BJ)": -0.68, "optB88-vdW": -0.59, "rev-vdW-DF2": -0.4, "ωB97M-V": -0.67}, "agreement": "The slab's 5 methods with dispersion agree on the sign, and span 0.29 eV, or 42% of r²SCAN+rVV10's value."}, {"quantity": "reaction energy with all the products on the surface, from the reactants apart", "eV": {"r²SCAN+rVV10": -1.78, "HSE06-D3(BJ)": -1.83, "optB88-vdW": -1.56, "rev-vdW-DF2": -1.34, "ωB97M-V": -1.88}, "agreement": "The slab's 5 methods with dispersion agree on the sign, and span 0.54 eV, or 30% of r²SCAN+rVV10's value."}], "states": [{"state": "the saddle", "is": "a saddle", "energy_eV": -0.69, "lengths_Å": {"H110–O130": 0.98, "Mo129–O107": 3.12, "O107–H110": 2.21}, "angles_deg": {"O107–H110–O130": 112, "H110–O107–Mo129": 52}, "imaginary_wavenumber_per_cm": 48, "bonded_neighbours_Å": {"O107": "Hf100 1.95, Hf101 2.08", "H110": "O130 0.98", "Mo129": "O131 1.67, O130 1.86, O116 1.89, N119 2.21, Cl133 2.32, Cl132 2.86", "O130": "H110 0.98, Mo129 1.86"}, "bader_charges_e": {"O107": -1.33, "H110": 0.61, "Mo129": 2.64, "O130": -1.08, "sum over the atoms from the gas": -0.36}, "gap_eV": {"r²SCAN+rVV10": 1.92, "HSE06-D3(BJ)": 2.9}, "dipole_e_Å": -0.65, "other_bonds_since_the_reactants": "Hf102–Cl132, O116–Mo129 and N119–Mo129 formed, and Hf100–N119 and Mo129–Cl132 parted"}, {"state": "the path's end", "is": "a minimum", "energy_eV": -1.78, "lengths_Å": {"H110–O130": 0.96, "Mo129–O107": 2.16, "O107–H110": 3.41}, "bonded_neighbours_Å": {"O107": "Hf100 2.01, Hf101 2.20, Mo129 2.16", "H110": "O130 0.96", "Mo129": "O131 1.67, O116 1.89, O130 1.98, O107 2.16, N119 2.07, Cl133 2.36", "O130": "H110 0.96, Mo129 1.98, Hf101 2.24"}, "bader_charges_e": {"O107": -1.33, "H110": 0.62, "Mo129": 2.73, "O130": -1.19, "sum over the atoms from the gas": -0.47}, "gap_eV": {"r²SCAN+rVV10": 1.39, "HSE06-D3(BJ)": 2.31}, "dipole_e_Å": -0.55, "other_bonds_since_the_reactants": "Hf101–O130, Hf102–Cl132, O116–Mo129 and N119–Mo129 formed, and Hf100–N119 and Mo129–Cl132 parted"}], "notes_on_the_results": {"doubts": ["By the path's end, Hf102–Cl132, O116–Mo129 and N119–Mo129 formed, and Mo129–Cl132 parted too. The energies include that.", "At the saddle none of the step's own bonds is clearly forming or breaking: each is either well beyond a bond's length or little changed by the unstable mode, in which Cl133 moves most. So it's either a very loose saddle or that of another motion on the way, such as a group's turning. Values that rest on it are this path's, and a better path may lie lower."]}}], "other_sorts_that_were_searched": [{"sort": "addition of the face's N–H to its oxo ligand", "equation": "N–H* + MoO₂Cl₂ → N–MoOCl₂(OH)*", "outcome": "The potential ranked it behind those above, so DFT didn't follow it."}], "rates": {"about": "Rates are by transition-state theory, from each named method's energies on r²SCAN+rVV10's structures, with a value for each temperature. The spread is the range of the methods' logarithms. rev-vdW-DF2 and optB88-vdW are close kin, so their agreement shows little. Gases are ideal, with their translation, rigid rotation, symmetry number and spin. Calculated vibrations are r²SCAN+rVV10's harmonic ones, of the whole molecule and of the surface's light atoms that it engages. A small imaginary one counts as real, and any under 50 cm⁻¹ is raised to that. Estimated vibrations come from a rule of ours, which turns a gas's rigid motions into soft vibrations and is fitted to calculated ones, so their prefactors are only typical ones. On 919 calculated states, most of them outside that fit, it misses the free energy's thermal part by 12% on average (about 13-fold in a rate at 280 °C), and by far more with bulky ligands, so it's shifted to match a like calculated state where there is one. Every site is taken to cover 0.2 nm², to match the calculated one, to ignore its neighbours and to trap each molecule that strikes it while it's empty. Desorption follows from that by detailed balance. “At once” marks a constant over kT/h, about 10¹³ s⁻¹, where this theory fails and no spread is given. A reaction's rate is how fast an unreacted site is converted for good, if that were its only reaction. A product can fall back until its by-product leaves, or until a further step uses it up, which is assumed to take a second. Only the time that a site spends unreacted is counted, so a rate can exceed that step's. The rate includes the wait for a molecule, so it can't exceed the collisions, and methods that all reach that limit may still differ on the barrier. Tunnelling, other conformers and a weakly bound molecule's free gliding are left out, so the spread isn't the whole error. These are single steps on an ideal face, and not rates of growth.", "celsius": [150, 250, 350, 450], "gas_pressure_Pa": 10, "log10_collisions_with_a_site_per_second": [4.3, 4.2, 4.2, 4.1], "the_whole_molecule": {"vibrations": "calculated", "entropy_of_adsorption_J_per_mol_K_at_250_C_and_1_bar": -191, "desorption": {"log10_prefactor_per_second_at_250_C": 18.0, "arrhenius_activation_energy_eV_at_250_C": {"r²SCAN+rVV10": 1.81, "rev-vdW-DF2": 1.4, "optB88-vdW": 1.57, "HSE06-D3(BJ)": 2.03, "ωB97M-V": 1.89}, "log10_rate_constant_per_second": {"r²SCAN+rVV10": [-3.6, 0.6, 3.3, 5.3], "rev-vdW-DF2": [1.2, 4.5, 6.6, 8.1], "optB88-vdW": [-0.8, 2.8, 5.3, 7.0], "HSE06-D3(BJ)": [-6.2, -1.6, 1.6, 3.8], "ωB97M-V": [-4.6, -0.2, 2.7, 4.7], "spread": [7.4, 6.1, 5.0, 4.3]}}, "log10_share_of_sites_taken_if_it_did_not_react": {"r²SCAN+rVV10": [0.0, 0.0, -0.1, -1.2], "rev-vdW-DF2": [0.0, -0.4, -2.4, -4.0], "optB88-vdW": [0.0, 0.0, -1.1, -2.8], "HSE06-D3(BJ)": [0.0, 0.0, 0.0, -0.2], "ωB97M-V": [0.0, 0.0, 0.0, -0.7], "spread": [0.0, 0.4, 2.4, 3.8]}}, "reactions": [{"equation": "N–H* + MoO₂Cl₂ → N–MoO₂Cl* + HCl", "vibrations": "calculated", "over_its_transition_state_from_the_bound_molecule": {"log10_prefactor_per_second_at_250_C": 12.5, "arrhenius_activation_energy_eV_at_250_C": {"r²SCAN+rVV10": 0.95, "rev-vdW-DF2": 0.96, "optB88-vdW": 0.99, "HSE06-D3(BJ)": 1.12, "ωB97M-V": 1.02}, "log10_rate_constant_per_second": {"r²SCAN+rVV10": [1.3, 3.4, 4.9, 6.0], "rev-vdW-DF2": [1.1, 3.3, 4.8, 5.9], "optB88-vdW": [0.8, 3.0, 4.6, 5.7], "HSE06-D3(BJ)": [-0.7, 1.8, 3.5, 4.8], "ωB97M-V": [0.4, 2.7, 4.3, 5.4], "spread": [2.0, 1.6, 1.4, 1.2]}}, "log10_reverse_rate_constant_per_second": {"r²SCAN+rVV10": [8.0, 8.9, 9.5, 9.9], "rev-vdW-DF2": [7.8, 8.8, 9.4, 9.9], "optB88-vdW": [7.6, 8.6, 9.3, 9.8], "HSE06-D3(BJ)": [8.0, 8.9, 9.5, 9.9], "ωB97M-V": [8.2, 9.1, 9.6, 10.1], "spread": [0.6, 0.5, 0.3, 0.3]}, "desorption_of_its_by_product": {"log10_prefactor_per_second_at_250_C": 15.7, "arrhenius_activation_energy_eV_at_250_C": {"r²SCAN+rVV10": 0.58, "rev-vdW-DF2": 0.47, "optB88-vdW": 0.53, "HSE06-D3(BJ)": 0.53, "ωB97M-V": 0.48}, "log10_rate_constant_per_second": {"r²SCAN+rVV10": [8.7, 10.0, 10.9, 11.6], "rev-vdW-DF2": [10.0, 11.1, 11.8, 12.3], "optB88-vdW": [9.3, 10.6, 11.4, 11.9], "HSE06-D3(BJ)": [9.3, 10.5, 11.3, 11.9], "ωB97M-V": [10.0, 11.1, 11.8, 12.3], "spread": [1.3, 1.1, 0.9, 0.7]}}, "log10_chance_that_a_colliding_molecule_reacts_before_it_leaves": {"r²SCAN+rVV10": [0.0, 0.0, 0.0, -0.1], "rev-vdW-DF2": [-0.4, -1.2, -1.8, -2.3], "optB88-vdW": [0.0, -0.2, -0.8, -1.3], "HSE06-D3(BJ)": [0.0, 0.0, 0.0, 0.0], "ωB97M-V": [0.0, 0.0, 0.0, -0.1], "spread": [0.4, 1.2, 1.8, 2.3]}, "log10_rate_per_site_per_second_if_it_were_the_only_reaction": {"r²SCAN+rVV10": [1.2, 3.3, 4.1, 4.0], "rev-vdW-DF2": [1.1, 2.8, 2.3, 1.9], "optB88-vdW": [0.8, 3.0, 3.4, 2.8], "HSE06-D3(BJ)": [-0.8, 1.8, 3.4, 4.0], "ωB97M-V": [0.3, 2.7, 3.9, 4.0], "spread": [2.0, 1.5, 1.8, 2.1]}}, {"equation": "MoO₂Cl₂ → MoO₂Cl* + Cl*", "note": "An approximate top stands in for its transition state, so its rate is rough. By r²SCAN+rVV10 at 150 °C its product mostly falls back, so its rate rests on the assumed further step, and would be higher if that is quicker.", "vibrations": "calculated", "over_its_transition_state_from_the_bound_molecule": {"log10_prefactor_per_second_at_250_C": 12.4, "log10_rate_constant_per_second": {"r²SCAN+rVV10": [7.4, 8.3, 9.0, 9.5], "rev-vdW-DF2": [6.9, 8.0, 8.7, 9.2], "optB88-vdW": [7.0, 8.1, 8.8, 9.3], "HSE06-D3(BJ)": [5.2, 6.6, 7.5, 8.2], "ωB97M-V": [7.3, 8.2, 8.9, 9.4], "spread": [2.2, 1.7, 1.5, 1.3]}}, "log10_rate_per_site_per_second_if_it_were_the_only_reaction": {"r²SCAN+rVV10": [-1.8, -1.5, -1.4, -2.4], "rev-vdW-DF2": [-2.6, -2.6, -4.4, -5.7], "optB88-vdW": [-2.3, -2.0, -2.8, -4.4], "HSE06-D3(BJ)": [-3.3, -2.7, -2.4, -2.3], "ωB97M-V": [-1.2, -1.1, -1.0, -1.6], "spread": [2.1, 1.6, 3.4, 4.1]}}, {"equation": "O–H* + MoO₂Cl₂ → O–MoO₂Cl* + HCl", "vibrations": "calculated and estimated", "over_its_transition_state_from_the_bound_molecule": {"log10_prefactor_per_second_at_250_C": 13.1, "log10_rate_constant_per_second": {"r²SCAN+rVV10": [-1.2, 1.5, 3.4, 4.7], "rev-vdW-DF2": [1.3, 3.6, 5.1, 6.2], "optB88-vdW": [1.4, 3.6, 5.1, 6.2], "HSE06-D3(BJ)": [-2.8, 0.2, 2.3, 3.8], "spread": [4.2, 3.4, 2.8, 2.4]}}, "log10_rate_per_site_per_second_if_it_were_the_only_reaction": {"r²SCAN+rVV10": [-1.2, 1.5, 3.3, 3.4], "rev-vdW-DF2": [1.3, 3.1, 2.6, 2.2], "optB88-vdW": [1.4, 3.5, 3.8, 3.3], "HSE06-D3(BJ)": [-2.8, 0.2, 2.3, 3.5], "spread": [4.2, 3.3, 1.5, 1.3]}}, {"equation": "MoO₂Cl₂ → MoO₂Cl(H)* + Cl*, with what it took from the face in brackets, in which further bonds part too", "note": "By r²SCAN+rVV10 at 250 °C its product mostly falls back, so its rate rests on the assumed further step, and would be higher if that is quicker.", "vibrations": "calculated and estimated", "over_its_transition_state_from_the_bound_molecule": {"log10_prefactor_per_second_at_250_C": 13.1, "log10_rate_constant_per_second": {"r²SCAN+rVV10": [-1.5, 1.2, 3.1, 4.5], "rev-vdW-DF2": [-0.2, 2.3, 4.0, 5.3], "optB88-vdW": [0.1, 2.6, 4.3, 5.5], "HSE06-D3(BJ)": [-4.3, -1.0, 1.3, 2.9], "ωB97M-V": [-2.7, 0.3, 2.3, 3.8], "spread": [4.4, 3.6, 3.0, 2.6]}}, "log10_rate_per_site_per_second_if_it_were_the_only_reaction": {"r²SCAN+rVV10": [-1.9, -1.3, -1.2, -2.2], "rev-vdW-DF2": [-2.0, -2.1, -3.8, -5.2], "optB88-vdW": [-1.4, -1.2, -2.1, -3.7], "HSE06-D3(BJ)": [-4.4, -2.9, -2.5, -2.3], "ωB97M-V": [-2.8, -1.2, -1.0, -1.5], "spread": [3.0, 1.7, 2.8, 3.7]}}]}, "notes_on_the_results": {"doubts": ["D3's coefficients for Mo switch near these structures, by a step of about 0.11 eV for each such atom, so HSE06-D3(BJ)'s values are less sure."]}, "run_times": ["placing of the adsorbate's starts, by geometry alone: 3 s on 4 vCPUs (AMD EPYC).", "relaxations with a learned potential, and not DFT, 2 runs (133 atoms): 1 to 32 s each on one shared H100.", "anneals by molecular dynamics, and relaxations with a learned potential, and not DFT, 5 runs (131 to 133 atoms): 15 to 57 s each on one shared H100.", "search for poses with the learned potential PET-MAD-S 1.6.0 and D3 (133 atoms): 1,041 s on 16 vCPUs (Intel Xeon).", "r²SCAN+rVV10 relaxation, with the learned potential PET-MAD choosing the steps, 16 runs (128 to 133 atoms): 39 to 1,085 s each on 16 vCPUs (AMD EPYC, Intel Xeon).", "r²SCAN+rVV10 single point, with a search for lower electronic states, 28 runs (128 to 133 atoms): 83 to 600 s each on 16 vCPUs (AMD EPYC, Intel Xeon).", "r²SCAN+rVV10 relaxation of a molecule in the DFT code, with the learned potential PET-MAD choosing the steps, 3 runs (2 to 5 atoms): 17 to 24 s each on 8 vCPUs (AMD EPYC, Intel Xeon).", "r²SCAN+rVV10 single point of a molecule in the DFT code, with a search for lower electronic states, 3 runs (2 to 5 atoms): 22 to 33 s each on 8 vCPUs (AMD EPYC, Intel Xeon).", "search for the step's paths with the learned potential PET-MAD and D3(BJ), 5 runs (133 atoms): 2,436 to 5,139 s each on 16 vCPUs (Intel Xeon).", "first guesses at the step's saddles with the learned potential PET-MAD and D3(BJ), 5 runs (133 atoms): 290 to 731 s each on 16 vCPUs (AMD EPYC, Intel Xeon).", "searches for saddles and their ends with a learned potential, and not DFT, 15 runs (133 atoms): 10 to 394 s each on one shared H100.", "turning groups about their bonds, with no energies, 5 runs: 2 to 4 s each on 4 vCPUs (Intel Xeon).", "checks of the proposed structures with the learned potential PET-MAD and D3(BJ), 5 runs (133 atoms): 175 to 2,238 s each on 8 vCPUs (AMD EPYC, Intel Xeon).", "r²SCAN+rVV10 search for saddles and their ends in the DFT code, with the learned potential PET-MAD choosing the steps, 4 runs (133 atoms): 1,808 to 9,384 s each on 32 vCPUs (Intel Xeon).", "rev-vdW-DF2 single point of a molecule in the DFT code, with a search for lower electronic states, 3 runs (2 to 5 atoms): 12 to 29 s each on 8 vCPUs (AMD EPYC, Intel Xeon).", "optB88-vdW single point of a molecule in the DFT code, with a search for lower electronic states, 3 runs (2 to 5 atoms): 12 to 31 s each on 8 vCPUs (AMD EPYC, Intel Xeon).", "HSE06-D3(BJ) single point of a molecule in the DFT code, with a search for lower electronic states, 3 runs (2 to 5 atoms): 11 to 28 s each on 8 vCPUs (AMD EPYC, Intel Xeon).", "ωB97M-V single point of a molecule in the DFT code, with a search for lower electronic states, 2 runs (2 to 5 atoms): 38 to 63 s each on 8 vCPUs (AMD EPYC, Intel Xeon).", "rev-vdW-DF2 single point, with a search for lower electronic states, 4 runs (128 to 133 atoms): 61 to 172 s each on 16 vCPUs (AMD EPYC, Intel Xeon).", "optB88-vdW single point, with a search for lower electronic states, 4 runs (128 to 133 atoms): 49 to 215 s each on 16 vCPUs (AMD EPYC, Intel Xeon).", "HSE06-D3(BJ) single point, with a search for lower electronic states, 4 runs (128 to 133 atoms): 489 to 1,178 s each on 16 vCPUs (AMD EPYC, Intel Xeon).", "ωB97M-V single point, with a search for lower electronic states, 4 runs (128 to 133 atoms): 1,448 to 4,880 s each on 16 vCPUs (AMD EPYC, Intel Xeon).", "rev-vdW-DF2 single points on 4 structures in the DFT code, with a search for lower electronic states, 3 runs (133 atoms): 581 to 804 s each on 16 vCPUs (Intel Xeon).", "optB88-vdW single points on 4 structures in the DFT code, with a search for lower electronic states, 3 runs (133 atoms): 420 to 851 s each on 16 vCPUs (Intel Xeon).", "HSE06-D3(BJ) single points on 4 structures in the DFT code, with a search for lower electronic states, 3 runs (133 atoms): 4,624 to 5,458 s each on 16 vCPUs (Intel Xeon).", "ωB97M-V single points on 4 structures in the DFT code, with a search for lower electronic states, 2 runs (133 atoms): 10,200 to 18,914 s each on 16 vCPUs (Intel Xeon).", "rev-vdW-DF2 single points on 3 structures in the DFT code, with a search for lower electronic states (133 atoms): 423 s on 16 vCPUs (Intel Xeon).", "optB88-vdW single points on 3 structures in the DFT code, with a search for lower electronic states (133 atoms): 556 s on 16 vCPUs (Intel Xeon).", "HSE06-D3(BJ) single points on 3 structures in the DFT code, with a search for lower electronic states (133 atoms): 4,351 s on 16 vCPUs (Intel Xeon).", "ωB97M-V single points on 3 structures in the DFT code, with a search for lower electronic states (133 atoms): 17,171 s on 16 vCPUs (Intel Xeon).", "r²SCAN+rVV10 search for saddles and their ends in the DFT code, with the learned potential PET-MAD choosing the steps, 2 runs (133 atoms): 4,148 to 4,340 s each on 16 vCPUs (Intel Xeon).", "r²SCAN+rVV10 force constants by finite differences in the DFT code, 13 runs (128 to 133 atoms): 335 to 2,142 s each on 16 vCPUs (AMD EPYC, Intel Xeon).", "r²SCAN+rVV10 force constants by finite differences in the DFT code, 2 runs (2 to 5 atoms): 36 to 143 s each on 8 vCPUs (AMD EPYC)."]}